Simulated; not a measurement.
{"formula": "Na4LaNp3Se8", "space_group": "R-3m", "property": "magnetic ground state among collinear orders", "method": {"name": "r²SCAN+rVV10", "program": "dft", "known_error": "On compounds of Ce, Yb and the actinides in our tests, it told rightly whether a magnet has a net moment or is an antiferromagnet in 29 of 41, and gave moments to 30 of 43 that have no magnetic order."}, "notes": ["The moments are spins alone, and a site's is that within a sphere whose radius is about 0.4 of its atom's shortest bond.", "A label such as Se1 counts that element's sites, in the structure's order.", "The values with spin–orbit coupling rest on a further run, with no atom moved and the spins started along c. All the others leave it out. A small change in an actinide's spin doesn't show that the coupling matters little.", "A partly filled 5f shell has several states in r²SCAN, and a calculation can end in one that is up to 0.1 eV per atom above the lowest, with another gap and another ranking of the magnetic orders.", "The moments on neptunium are the spins alone, without the orbital moment, which opposes the spin and is usually as large or larger. The real moments on neptunium, and their order, may be quite different, or they may vanish.", "r²SCAN puts the filled 5f levels of neptunium too high and the empty ones too low, so the real gap may be much wider than r²SCAN's.", "With spin–orbit coupling a gap in r²SCAN+rVV10 is usually too narrow, so it needn't be nearer the real one than the gap without."], "caution": "Some of these results are doubtful; see the notes after them.", "values": {"magnetic_order": "ferromagnetic", "kind_of_order_is_decided_in_this_method": false, "net_moment_μB_per_formula_unit": 12.0, "magnetisation_T": 0.32, "site_moments_μB": {"Np": 3.73, "Se1": -0.05}, "with_spin_orbit": {"sizes_of_spin_moments_μB": {"Np": 3.59}, "net_spin_moment_μB_per_formula_unit": 11.64}, "without_it_on_the_same_k_points": {"sizes_of_spin_moments_μB": {"Np": 3.74}, "net_spin_moment_μB_per_formula_unit": 12.0}, "list_of_orders": [{"order": "spins opposed in none of the Np–Np pairs at 4.27 Å, all at 7.28 Å and none at 7.39 Å", "energy_meV_per_magnetic_atom": -0.4}, {"order": "parallel spins", "energy_meV_per_magnetic_atom": 0}, {"order": "spins opposed in 1/3 of the Np–Np pairs at 4.27 Å, 2/3 at 7.28 Å and 2/3 at 7.39 Å", "energy_meV_per_magnetic_atom": 4.0}, {"order": "spins opposed in 1/3 of the Np–Np pairs at 4.27 Å, 5/6 at 7.28 Å and 2/3 at 7.39 Å", "energy_meV_per_magnetic_atom": 4.1}]}, "structure": {"cell": {"a": 8.541, "c": 20.499}, "sites": [["Na", "3a", 0, 0, 0], ["Na", "9e", 0.5, 0, 0], ["La", "3b", 0, 0, 0.5], ["Np", "9d", 0.5, 0, 0.5], ["Se", "6c", 0, 0, 0.2455], ["Se", "18h", 0.1644, 0.8356, 0.0866]], "relaxed_in": "r²SCAN+rVV10", "starting_structure": "a calculated one from the Alexandria database"}, "ground_state": {"method": "r²SCAN+rVV10", "program": "dft", "energy_above_hull_meV_per_atom": 0}, "notes_on_the_results": {"notes": ["By their coarse meshes of k-points, the list's energies can be several meV off.", "The magnetic order is undecided, since the lowest states are too close to rank with confidence. One of them has opposed spins and no net moment, and the values are for another.", "This is the lowest state found from seven collinear starts. The list's distances and energies, per Np, are from rougher runs with fewer k-points, on the structure relaxed from parallel spins. With the two compared states relaxed and with the full k-points, the best other state lies 0.2 meV per Np higher. The gap depends on the order: in r²SCAN+rVV10 and on the same k-points, another state, with opposed spins and no net moment, has a gap that is 0.16 eV wider. In the rougher runs, an opposed order at −0.4 meV per Np has a gap in r²SCAN+rVV10 that is 0.23 eV wider than parallel spins'. The list leaves out further states, from +9.1 up.", "A run with spin–orbit coupling can settle in several states, so it was started both afresh and from the saved density of a run without the coupling. The start from the density gives the values with the coupling, since it ended 167 meV per Np atom below the fresh start, which had a gap of 0.28 eV. These starts can't rule out a still lower state. Each run that read the density was on the DFT code, and its time includes a repeat of the run that saved it."]}}